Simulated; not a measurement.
{"formula": "BaY2PdO5", "space_group": "P4/mbm", "property": "relaxed structure and formation energy", "method": {"name": "r²SCAN", "program": "dft", "known_error": "On oxides and halides in our tests, it missed measured formation enthalpies by 0.07 eV per atom and volumes by 1% on average. Its competing phases and elements may have used any of our builds. Put on one zero, their energies agreed within 0.13 meV per atom in nine of ten, but about one magnetic run in fifty ended in another state."}, "notes": ["A learned potential took the relaxation's first steps, and DFT finished it. No distortion of lower symmetry was looked for, except any that an order of spins or orbitals brings, so the crystal may be unstable against one.", "The hull is built from a list of measured and predicted phases of these elements, in the same method. Most of those were relaxed by a learned potential and then loosely by DFT, which in a few left the potential's cell as it was.", "In our tests the cohesive energies of 22 transition metals missed by 0.4 eV per atom on average, and a compound carries its elements' errors in proportion.", "A label such as O1 counts that element's sites, in the structure's order.", "Our list of phases has no other structure of this formula, so none was compared.", "In our tests on compounds of Rh, Ir, Pd, Pt or Au with oxygen or a halogen, the gap in r²SCAN was typically 30 to 50% narrower than HSE06's, which may itself be too wide."], "structure": {"cell": {"a": 6.525, "c": 5.86}, "sites": [["Ba", "2a", 0, 0, 0], ["Y", "4h", 0.1736, 0.6736, 0.5], ["Pd", "2d", 0, 0.5, 0], ["O", "2b", 0, 0, 0.5], ["O", "8k", 0.3593, 0.8593, 0.2587]], "relaxed_in": "r²SCAN", "before_relaxation": {"source": "a measured one from the Crystallography Open Database", "space_group": "P4/mbm", "cell": {"a": 6.523, "c": 5.831}, "sites": [["Ba", "2a", 0, 0, 0], ["Y", "4h", 0.1737, 0.6737, 0.5], ["Pd", "2d", 0, 0.5, 0], ["O", "2b", 0, 0, 0.5], ["O", "8k", 0.3588, 0.8588, 0.2562]]}}, "values": {"formation_energy_eV_per_atom": -2.957, "energy_above_hull_meV_per_atom": 5, "cohesive_energy_eV_per_atom": 6.13, "band_gap_eV": 2.52, "gap_is_direct": false, "least_direct_gap_eV": 2.64, "density_g_per_cm3": 6.68, "volume_Å3_per_atom": 13.86, "magnetic_order": "none", "dimensions_of_bonding": 3, "is_polar": false, "nearest_neighbours_Å": {"Pd–O": 2.0, "Y–O": 2.22, "Ba–O": 2.93}, "neighbours": {"Ba": "10 O (2 at 2.93 and 8 at 2.94 Å)", "Y": "8 O (2 at 2.22, 2 at 2.41 and 4 at 2.50 Å)", "Pd": "4 O at 2.00 Å [PdO₄ square, angles 81 to 99°]", "O1": "4 Y at 2.41 Å and 2 Ba at 2.93 Å", "O2": "1 Pd at 2.00 Å, 3 Y (1 at 2.22 and 2 at 2.50 Å) and 2 Ba at 2.94 Å"}, "shortest_distances_of_other_pairs_Å": {"Y–Y": 3.2, "Ba–Pd": 3.26, "Y–Pd": 3.34, "Ba–Y": 3.8}, "lowest_mixture_of_other_formulas": [{"formula": "Y2O3", "space_group": "Ia-3", "share_of_atoms": 0.556, "formation_energy_eV_per_atom": -3.871, "structure_is_from": "the Materials Project"}, {"formula": "BaPdO2", "space_group": "Pnma", "share_of_atoms": 0.444, "formation_energy_eV_per_atom": -1.825, "structure_is_from": "our own calculations"}], "energy_above_that_mixture_meV_per_atom": 5}, "measured": ["Measured at an unlisted temperature: a = 6.523 Å and c = 5.831 Å (European Journal of Solid State Inorganic Chemistry 25, 111, 1988; COD 1000242). The relaxed volume is 0.6% larger. In the measured cell, the relaxed fractional coordinates put every atom within 0.02 Å of its measured place.", "Measured: volume 13.78 Å³/atom (diffraction)."], "notes_on_the_results": {"notes": ["Through its 10 O, Ba shares faces with 8 Y, edges with 4 Ba and 4 Pd, and corners with 2 Ba and 8 Y. Through its 8 O, Y shares faces with 4 Ba and 5 Y, edges with 2 Pd, and corners with 4 Ba, 2 Y and 2 Pd. Through its 4 O, Pd shares edges with 4 Ba and 4 Y, and corners with 4 Y.", "The formation energy is relative to bcc Ba, hcp Y (ferromagnetic in r²SCAN, unlike the real metal; the moments lower that metal by about 40 meV per Y atom), fcc Pd (ferromagnetic in r²SCAN, unlike the real metal; the moments lower that metal by about 10 meV per Pd atom) and O₂ molecules.", "The relaxed crystal is itself among the listed phases, one from the Materials Project, and the Materials Project or the COD lists a sample in its space group.", "No moments survive from a start with parallel spins.", "The band gap is indirect, from Z to a point near k = (0.32, 0.25, 0.5). The least direct gap lies at a point near k = (0.18, 0.18, 0.42). Here k is in the reciprocal axes of the conventional cell."]}, "run_times": {"relaxation_and_ground_state": ["r²SCAN single point, 2 runs (18 atoms): 14 s (36 k-points, spin-polarised) and 17 s (144 k-points) on 4 vCPUs (AMD EPYC).", "r²SCAN relaxation (18 atoms, 36 k-points, 5 steps): 13 s on 4 vCPUs (AMD EPYC).", "r²SCAN single point with band energies, 3 runs (18 atoms, 36 k-points): from 12 s (bands at 21 k-points) to 16 s (bands at 47 k-points) on 4 vCPUs (AMD EPYC), summing to 42 s.", "Together these used 5.7 vCPU-minutes."]}}